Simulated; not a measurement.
{"formula": "CdSe", "space_group": "P6_3mc", "property": "the elastic constants, and the bulk, shear and Young's moduli, in a hybrid", "method": {"name": "small strains in a hybrid, starting from the crystal as relaxed in HSEsol", "program": "dft", "run_in": "HSEsol", "as_run": ["The DFT code strained the relaxed crystal in HSEsol. Its stresses are corrected for a coarse k-mesh by runs of r²SCAN."], "in_general": "The crystal is strained slightly along each independent direction, in the hybrid that relaxed it and its own magnetic order. Each cell's atoms are relaxed on a coarse k-mesh, and r²SCAN's change of stress on a fine one corrects for that, except in a magnetic or correlated insulator, or where a strain nearly closes r²SCAN's gap. The moduli are Hill's means at 0 K. The DFT code relaxes the crystal and each strained cell's atoms, and gives the stresses. Our own scripts combine them and fit the constants."}, "notes": ["The DFT code strained the relaxed crystal in HSEsol. Its stresses are corrected for a coarse k-mesh by runs of r²SCAN."], "values": {"bulk_modulus_in_GPa": 55, "shear_modulus_in_GPa": 17, "Young's_modulus_in_GPa": 45}, "structure": {"cell": {"a": 4.296, "c": 6.999}, "sites": [["Cd", "2b", "1/3", "2/3", 0], ["Se", "2b", "1/3", "2/3", 0.376]], "relaxed_in": "HSEsol", "starting_structure": "a measured one from the Crystallography Open Database"}, "notes_on_the_results": {"notes": ["Elastic constants in GPa (atoms relaxed under strains of about 1%, x along a and y in the plane of a and b): C₁₁ = 78.7, C₁₂ = 46.4, C₁₃ = 39.6, C₃₃ = 87.7, C₄₄ = 14.3.", "A polycrystal, by Hill's mean: bulk modulus 55.1 GPa, shear modulus 16.6 GPa, Young's modulus 45.4 GPa, Poisson's ratio 0.36.", "Held at the hybrid's lattice and not its own, and with its atoms relaxed, r²SCAN gives a bulk modulus of 59.1 GPa and a shear modulus of 13.7 GPa."]}, "run_times": {"this_calculation": ["r²SCAN relaxation in a fixed cell for the elastic constants, 5 runs (4 atoms, 245 k-points): from 6 s (1 step) to 33 s (3 steps) on 4 vCPUs (AMD EPYC), summing to 95 s.", "HSEsol relaxation in a fixed cell for the elastic constants, 4 runs (4 atoms, 75 k-points, 2 steps): 30 to 73 s each on 16 vCPUs (AMD EPYC), summing to 3.3 min.", "r²SCAN single point for the elastic constants, 8 runs (4 atoms): from 2 s (75 k-points) to 8 s (245 k-points) on 4 vCPUs (AMD EPYC), summing to 35 s.", "Together these used 61 vCPU-minutes."]}}